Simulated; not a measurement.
{"formula": "C17H16O3S", "space_group": "P-1", "property": "band gap", "method": {"name": "HSE06, without phonons or spin–orbit coupling, but for the values that name the coupling", "program": "dft", "known_error": ""}, "notes": ["HSE06's band edges were sought on its k-mesh, at points where the ground state's bands lie at or near their edges, and where its own levels pointed to a narrower gap. So a place that symmetry doesn't fix is usually taken from those bands, and is only rough.", "Coordinates of k are in the reciprocal axes of the conventional cell."], "values": {"band_gap_eV": 3.86, "gap_type": "direct", "valence_top_at": "near k = (0.02, −0.3, 0.08)", "conduction_bottom_at": "near k = (0.02, −0.3, 0.08)", "least_direct_gap_eV": 3.86, "band_gap_with_spin_orbit_eV": 3.86}, "structure": {"cell": {"a": 7.194, "b": 9.966, "c": 10.977, "alpha": 115.43, "beta": 88.75, "gamma": 106.92}, "sites": [["C", "2i", 0.082, 0.2494, 0.2097], ["C", "2i", 0.0554, 0.6574, 0.77], ["C", "2i", 0.0911, 0.6109, 0.8685], ["C", "2i", 0.1377, 0.8188, 0.3863], ["C", "2i", 0.156, 0.6193, 0.6559], ["C", "2i", 0.19, 0.8309, 0.268], ["C", "2i", 0.2043, 0.9542, 0.5059], ["C", "2i", 0.228, 0.5342, 0.8571], ["C", "2i", 0.2489, 0.1621, 0.8678], ["C", "2i", 0.269, 0.1197, 0.7233], ["C", "2i", 0.2895, 0.5382, 0.6405], ["C", "2i", 0.3034, 0.9725, 0.2688], ["C", "2i", 0.3206, 0.0968, 0.5119], ["C", "2i", 0.327, 0.4986, 0.7423], ["C", "2i", 0.352, 0.9796, 0.1374], ["C", "2i", 0.3704, 0.1062, 0.3916], ["C", "2i", 0.3621, 0.2019, 0.6548], ["H", "2i", -0.0061, 0.8742, 0.8559], ["H", "2i", 0.0104, 0.6369, 0.956], ["H", "2i", 0.0532, 0.7084, 0.3845], ["H", "2i", 0.1362, 0.2574, 0.3053], ["H", "2i", 0.0974, 0.1576, 0.8855], ["H", "2i", 0.1307, 0.6532, 0.5777], ["H", "2i", 0.1462, 0.726, 0.1724], ["H", "2i", 0.2061, 0.2873, 0.1605], ["H", "2i", 0.228, 0.9858, 0.0861], ["H", "2i", 0.2607, 0.5049, 0.9368], ["H", "2i", 0.2827, 0.0786, 0.8962], ["H", "2i", 0.3458, 0.2792, 0.932], ["H", "2i", 0.3645, 0.5083, 0.5507], ["H", "2i", 0.3862, 0.8753, 0.0667], ["H", "2i", 0.4622, 0.2149, 0.3938], ["H", "2i", 0.4756, 0.0828, 0.1545], ["O", "2i", 0.1731, 0.969, 0.6344], ["O", "2i", 0.3786, 0.5806, 0.3761], ["O", "2i", 0.4116, 0.5543, 0.1407], ["S", "2i", 0.4992, 0.3982, 0.7244]], "relaxed_in": "r²SCAN+rVV10", "starting_structure": "a measured one from the Crystallography Open Database"}, "ground_state": {"method": "r²SCAN+rVV10", "program": "dft", "energy_above_hull_meV_per_atom": 186, "band_gap_eV": 3.17, "magnetic_order": "none"}, "notes_on_the_results": {"notes": ["The valence bands are as high at the zone-boundary point k = (0, 0.5, 0), to within 0.01 eV.", "The conduction bands are as low at the zone-boundary point k = (0, 0.5, −0.5), to within 0.01 eV.", "Spin–orbit coupling doesn't change the gap in r²SCAN on this structure, and so is taken not to change HSE06's.", "The remaining notes are on the crystal's structure and ground state.", "Its volume ends 6% smaller than in the measured structure from which it began. The calculation leaves out thermal and zero-point expansion."]}, "run_times": {"this_property": ["HSE06 single point with band energies (74 atoms, 12 k-points, bands at 7 k-points): 32 s on 32 vCPUs (Intel Xeon).", "r²SCAN single point, 2 runs (74 atoms): 15 s (24 k-points) and 36 s (72 k-points) on 16 vCPUs (Intel Xeon).", "r²SCAN single point with band energies, 2 runs (74 atoms, 24 k-points): 28 s (bands at 36 k-points) and 47 s (bands at 77 k-points) on 16 vCPUs.", "r²SCAN+SOC single point with band energies (74 atoms, 24 k-points, with a search for the band edges over many further k-points): 39 s on 16 vCPUs (Intel Xeon).", "Together these used 61 vCPU-minutes.", "Of these, the runs added for a study of the band edges with spin–orbit coupling (methods run: r²SCAN, r²SCAN+SOC) used 44 vCPU-minutes.", "A calculation may also rest on runs that weren't added for it."]}}